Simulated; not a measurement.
{"formula": "Sc2Zr2N3", "space_group": "C2/m", "property": "vacancy", "of": {"defect": "N vacancy", "site": ["N", "2a", 0, 0, 0], "charge": 0}, "method": {"name": "r²SCAN supercell, relaxed in a fixed cell", "program": "dft", "known_error": "In 25 pure metals the vacancy's energy was 0.3 eV from the measured one on average and up to 1.1 eV off; no alloy or metallic compound was checked, and of magnetic compounds only two oxides, whose O vacancies were 0.3 and 0.9 eV too high."}, "notes": ["It is in a supercell of 63 atoms that repeats every 9.7 Å.", "In the compound the chemical potential of N is at most its element's, and wherever it is lower, the vacancy costs less by as much.", "An element's sites are numbered in the order in which the structure lists them."], "values": {"formation_energy_with_its_atom_put_in_its_element_eV": 4.33, "the_same_with_no_atom_moved_eV": 4.64, "element_as": "N₂ molecules", "change_of_net_moment_muB": 0.0}, "structure": {"cell": {"a": 10.711, "b": 3.237, "c": 5.571, "beta": 101.11}, "sites": [["Sc", "4i", 0.3734, 0, 0.1184], ["Zr", "4i", 0.1334, 0, 0.3643], ["N", "2a", 0, 0, 0], ["N", "4i", 0.2491, 0, 0.7554]], "relaxed_in": "r²SCAN", "starting_structure": "a calculated one from the Alexandria database"}, "ground_state": {"method": "r²SCAN", "program": "dft", "energy_above_hull_meV_per_atom": 77, "magnetic_order": "none"}, "notes_on_the_results": {"notes": ["Of the sites that DFT relaxed, the cheapest is N1.", "Relaxing moves the nearest atoms: 2 Zr by 0.10 Å outwards; 4 Sc by 0.07 Å outwards.", "A learned potential (PET-OMat) gave DFT its first guesses, and found no other low minimum by pushing the atoms around this vacancy. Also relaxed: N2, 0.17 eV higher (its largest move is Sc's 0.10 Å). That comparison is only on the relaxation's coarser k-points."]}, "run_times": {"this_property": ["The learned potential PET-OMat, relaxations of a supercell with a vacancy (62 atoms, 2 defect positions): 24 s on 16 vCPUs (AMD EPYC).", "r²SCAN relaxation in a fixed cell, 2 runs (62 atoms, 3×3×3 k-mesh, 4 steps): 17 to 34 s each on 16 vCPUs (AMD EPYC).", "r²SCAN relaxation in a fixed cell (63 atoms, 3×3×3 k-mesh, 4 steps): 4 s on one H100 GPU.", "r²SCAN single point, 3 runs (62 atoms): from 32 s (3×3×3 k-mesh, spin-polarised) to 81 s (180 k-points) on 16 vCPUs, summing to 2.8 min.", "r²SCAN single point, 5 runs: from 4 s (7 atoms, 243 k-points) to 5.7 min (62 atoms, 3×3×3 k-mesh, spin-polarised) on 4 vCPUs, summing to 8.6 min.", "r²SCAN single point (62 atoms, 3×3×3 k-mesh, spin-polarised): 6 s on one H100 GPU.", "Together these used 98 vCPU-minutes and 10 s of an H100.", "Its runs, timed or not, include those on the perfect crystal, but not any shared ones behind its element's energy."]}}